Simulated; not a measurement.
{"step": "MoO2I2* → MoO2I* + I*", "covered_by": "C2H5*, 4 in the cell, or 3.6 a nm²", "face": "Mo(110)", "about": "Part of a network of reactions for the thermal atomic layer deposition of Mo on itself. The slab was cut from the crystal at rev-vdW-DF2's lattice (a = 3.149 Å), and is 6.7 Å thick, with its lowest 50% of atoms held. In rev-vdW-DF2's tests of this slab with Cl, CO and an adatom, a finer k-mesh than the energies' moved an energy of adsorption by up to 0.03 eV (1.5%), a wider cell (where the site was the same) by 0.02 eV (0.8%), and more held layers by 0.02 eV (0.9%), where the percentages are of those energies' mean size. ", "method": "Plane-wave PAW DFT in our DFT code. rev-vdW-DF2 made the structures and vibrations, from starts that learned potentials proposed, and r²SCAN+rVV10, optB88-vdW and RPBE are single points on those structures. optB88-vdW is close kin to rev-vdW-DF2, so their agreement shows little. RPBE has no dispersion, so it binds large fragments too weakly, to the slab and to each other. A star marks what is adsorbed. Energies are electronic, with no zero-point energy unless they say so. PET-MAD ran with D3 dispersion. The slab is Mo64, with its lowest 32 atoms held, in a cell of 1.12 nm² by 25 Å, with a dipole correction. Its k-mesh is 2×2 shifted for structures and 3×3 for energies, which are extrapolated from a Gaussian smearing of 0.2 eV. Each energy had a search for lower electronic states. rev-vdW-DF2's also tested for a magnet, and the other methods have spin only where it found one. In a bond or a structure the slab's atoms are marked (s) and the layer's (l), and z is from the slab's highest atom under the layer alone. Atoms count as bonded within 1.22 times the sum of their covalent radii plus 0.1 Å, and hollows of different stacking aren't told apart. Wavenumbers are with the slab held still, so by the reduced mass the stretch of a bond to one of its atoms is too low, by up to about half where that atom is much the lighter. The layer is held still too, so the stretch of a heavy atom's bond to one of its light atoms can be several times too low. The layer's copies are spectators, and whatever the equation names is added to them. Every structure has that same count, which stay whole on the slab but are arranged anew, and its energy is taken against the layer alone, as its own search arranged it, which needn't be the lowest way. What is added can squeeze the spectators into the rest of a small cell, which can cost more than on a wide face at this coverage. Only a metal atom that is added, bare or in a complex, may bond to spectators, and not if one of its ligands is their like. Any other bond to one counts as another species, and so as another step. Whether such a layer would form, or last at a process's temperature, isn't tested here. Each reactant and product is at its lowest found, in a cell of its own with the whole layer. But MoO2I2* was sought by landing the free molecule, so a lower form may lie behind a barrier. A path may pass through such a form, and the values still count from the given one.", "the_layer_alone_in_rev-vdW-DF2": {"copies_by_their_bonds": {"C to 1 Mo; C to 3 Mo; H to 1 Mo (×3)": 4}}, "search": "The learned potential PET-MAD began 18 scans and 40 guesses with the bonds half made, tried tops in 64 further arrangements of the spectators, and refined the lowest. DFT tried 2 of its lowest paths, and a lower one may exist. Moves between sites, of the spectators too, are taken to be faster than the step.", "known_errors": ["Against 15 barriers of small molecules on Ru, Rh, Ir and NiAl, derived from measurements (three are those of functionals that match molecular beams, one of them RPBE), the mean absolute error was 0.41 eV (46% of the mean size) in rev-vdW-DF2, 0.50 (55%) in r²SCAN+rVV10, 0.35 (39%) in optB88-vdW and 0.16 (18%) in RPBE. On average rev-vdW-DF2 put the 7 from the gas 0.56 eV (77%) too low, the 5 splittings on the surface 0.29 eV (31%) too low and the 3 recombinations 0.28 eV (22%) too high. In rev-vdW-DF2, 29 differences between them of over 0.2 eV (0.87 on average) were 58% off, and 86% had the right sign. So rev-vdW-DF2 missed our pass mark (0.2 eV and 25%, with differences under 50% off and 85% right in sign). RPBE met it. Trends between faces are barely tested. No measured case had a halogen, a precursor or a large ligand, or was on Mo or a silicide.", "In all 26 whole reactions that were checked against tabulated enthalpies (of metal halides, carbonyls and RuO₄), all four methods put the way from the gaseous precursor to the film too far uphill, by a mean 1.6 to 1.9 eV a molecule (47% to 57% of the mean size). Their spread doesn't show this error, and how it's shared among the steps is unknown.", "That check is of clean faces. Among spectators only two values were checked, water's binding among O on Ru and CO's barrier to burning among O on Rh (with 0.44 of a layer, against the measured 0.5), and the mean absolute error was 0.18 eV (20% of the mean size) in rev-vdW-DF2, 0.33 (37%) in r²SCAN+rVV10, 0.18 (21%) in optB88-vdW and 0.27 (30%) in RPBE. These are too few for a pass.", "A lower arrangement may exist. A fragment that is no step's reactant has seldom had such a start.", "Of 161 random states and tops on covered faces, a search twice as long from another seed found one lower by over 0.1 eV for 29 (18%), by 1.12 eV at most, and only a higher one for 25. It found one for 1 of the 2 that had none.", "In 14 random cases with no spin in the narrower cells, VASP's r²SCAN+rVV10 gave the saddles' heights over their two ends within 0.008 eV of this program's on average (1.0% of their mean size), and 0.04 eV at worst."], "outcome": "On the lowest proposed path DFT found no saddle, and its start relaxed straight to the products. The top is no stationary point: DFT relaxed it with its reacting coordinates held where PET-MAD's path was highest, and with springs on any other bond within the adsorbate that was about to part.", "top_above_the_reactants_eV": {"covered": {"r²SCAN+rVV10": 0.08, "optB88-vdW": 0.06, "RPBE": -0.17}, "clean": {"rev-vdW-DF2": 0.35, "r²SCAN+rVV10": 0.39, "optB88-vdW": 0.29, "RPBE": 0.33}}, "top_above_the_free_molecule_eV": {"covered": {"rev-vdW-DF2": -5.07, "r²SCAN+rVV10": -5.61, "optB88-vdW": -5.2, "RPBE": -2.72, "range": "2.89 eV, 62% of their mean size (0.54 eV without RPBE)", "signs": "agree"}, "clean": {"rev-vdW-DF2": -5.93, "r²SCAN+rVV10": -6.62, "optB88-vdW": -5.85, "RPBE": -3.69}}, "entrance": "PET-MAD pressed the molecule through the layer onto the slab and lifted it off in several ways, and DFT relaxed only the highest point of the lowest one or two, with the height of its centre held and springs that keep its bonds from stretching far, which can raise it. A point whose layer then moved by over 0.8 Å is passed over, so the easiest way in may be lower. It lay 5.5 Å from the slab, and at -0.66 eV against the free molecule in rev-vdW-DF2. So no clear barrier over the gas was seen, but the potential may hide one further in.", "rates": {"about": "By transition-state theory, at kT/h over the highest in free energy of the top and the two sides, with no tunnelling, diffusion or count of equivalent paths. Where two fragments meet, a constant is per site, and is to be multiplied by both coverages. The adsorbate's atoms vibrate harmonically on a rigid slab, with imaginary modes and those under 50 cm⁻¹ raised to that, which understates the entropy of what is loosely bound. They leave out the layer's own vibrations and the entropy of its arrangements. The products apart have no energy here, so no rise to them is counted.", "°C": [200, 300, 400], "forward": {"rev-vdW-DF2_zero_point_change_to_the_top_eV": -0.01, "rev-vdW-DF2_prefactor_over_the_top_at_300_°C_per_s": "2.8e+12", "log10_rate_constant_per_s": {"rev-vdW-DF2": [12.1, 12.1, 12.2], "r²SCAN+rVV10": [11.7, 11.9, 12.0], "optB88-vdW": [11.9, 12.0, 12.1], "RPBE": [13.0, 13.1, 13.1], "range": [1.3, 1.2, 1.1], "range_without_RPBE": [0.4, 0.2, 0.2]}}, "from_the_gas": {"about": "Of an ideal gas that is trapped at every collision, and then either leaves or takes this step, on 15 sites a nm². It assumes a free way to where the path begins, which may be a ready hole in the layer, so the real chance may be orders of magnitude lower.", "collisions_per_site_and_s_at_10_Pa": [4100.0, 3800.0, 3500.0], "log10_chance_per_collision_if_the_way_in_is_free": {"rev-vdW-DF2": [0.0, 0.0, 0.0], "r²SCAN+rVV10": [0.0, 0.0, 0.0], "optB88-vdW": [0.0, 0.0, 0.0], "RPBE": [0.0, 0.0, 0.0], "range": [0.0, 0.0, 0.0], "range_without_RPBE": [0.0, 0.0, 0.0]}}}, "in_rev-vdW-DF2": {"apart": {"MoO2I2*": "Mo to 4 Mo; I to 1 Mo; I to 2 Mo; O to 3 Mo (×2)"}, "along_the_path": {"top": {"eV_against_the_top_on_the_structures_mesh": 0.0, "parting_Mo1–I3_Å": 4.22, "bonded": "Mo to 4 Mo; I to 2 Mo; O to 1 Mo; O to 3 Mo"}, "after": {"eV_against_the_top_on_the_structures_mesh": 0.0, "parting_Mo1–I3_Å": 3.71, "bonded": "Mo to 4 Mo; I to 3 Mo; O to 1 Mo; O to 3 Mo"}}, "at_the_top": {"bonds_to_the_slab_Å": {"Mo1–Mo(s)": [2.56, 2.57, 2.85, 3.05], "I3–Mo(s)": [2.82, 2.85], "O4–Mo(s)": [2.0], "O5–Mo(s)": [2.11, 2.12, 2.38]}, "own_bonds_Å": {"Mo1–I2": 2.72, "Mo1–O4": 1.85, "Mo1–O5": 2.07}, "bader_charge_e": -2.0, "bader_charges_e": {"Mo1": 1.01, "I2": -0.49, "I3": -0.41, "O4": -0.99, "O5": -1.11}, "work_function_eV": {"the_layer_alone": 3.19, "with_it": 4.43}, "wavenumbers_cm-1": "16 32 45 68 93 116 124 146 205 237 316 358 414 490 639", "to_the_nearest_spectators_Å": ["O4–H(l) 2.21", "O4–H(l) 2.38", "I2–H(l) 3.06"], "structure_Å": "Mo1 0.00 0.00 1.91; I2 0.88 -0.04 4.49; I3 1.55 3.90 2.40; O4 -1.47 1.13 2.00; O5 0.50 -1.94 1.38; Mo(s) 1.09 1.21 -0.06; Mo(s) 2.07 -1.34 0.10; Mo(s) -1.71 1.29 0.03; Mo(s) -0.84 -1.32 -0.14; Mo(s) 0.20 3.80 -0.10; Mo(s) 2.86 3.78 -0.11; Mo(s) 0.16 -3.83 -0.03; H(l) -2.26 3.19 1.88; H(l) -3.81 0.71 1.91; H(l) 3.08 -0.35 2.38"}}, "notes": ["Where a top lies below the reactants or the products, the barrier is only the rise to the higher of those."], "doubts": ["Some of these results are doubtful; see the notes after them."], "notes_on_the_results": {"doubts": ["On PET-MAD 109 of 112 starts of MoO2I2* on the clean face broke up, so it may split as it lands. Its state is only the lowest that stayed whole."]}, "run_times": ["a search for a fragment's layers with the learned potential PET-MAD (141 atoms): 2,968 s on 16 vCPUs (AMD EPYC).", "anneals by molecular dynamics, and relaxations with a learned potential, and not DFT (92 atoms): 131 s on one shared H100.", "relaxations with a learned potential, and not DFT (92 atoms): 2 s on one shared H100.", "rev-vdW-DF2 relaxation of a slab in our DFT code, 5 runs (92 atoms): 65 to 199 s each on 16 vCPUs (AMD EPYC, Intel Xeon).", "rev-vdW-DF2 single point on a slab in our DFT code, with a search for lower electronic states, 3 runs (92 to 97 atoms): 41 to 332 s each on 16 vCPUs (AMD EPYC).", "a search for a fragment's poses with the learned potential PET-MAD (69 atoms): 658 s on 16 vCPUs (AMD EPYC).", "a search for a step's saddles with the learned potential PET-MAD, 2 runs (69 to 97 atoms): 594 to 1,764 s each on 16 vCPUs (AMD EPYC, Intel Xeon).", "a search for a fragment's poses among spectators with the learned potential PET-MAD (97 atoms): 854 s on 16 vCPUs (AMD EPYC).", "rev-vdW-DF2 search for a saddle and its ends in our DFT code, with the learned potential PET-MAD choosing the steps (97 atoms): 1,128 s on 16 vCPUs (AMD EPYC).", "r²SCAN+rVV10 single point on a slab in our DFT code, with a search for lower electronic states, 2 runs (92 to 97 atoms): 171 to 293 s each on 16 vCPUs (AMD EPYC, Intel Xeon).", "optB88-vdW single point on a slab in our DFT code, with a search for lower electronic states, 2 runs (92 to 97 atoms): 62 to 152 s each on 16 vCPUs (AMD EPYC, Intel Xeon).", "RPBE single point on a slab in our DFT code, with a search for lower electronic states, 2 runs (92 to 97 atoms): 38 to 52 s each on 16 vCPUs (AMD EPYC).", "rev-vdW-DF2 force constants of an adsorbate by finite differences in our DFT code (97 atoms): 430 s on 16 vCPUs (AMD EPYC)."]}